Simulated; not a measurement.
{"formula": "Rb2B4O5(OH)4·H2O", "space_group": "P-1", "property": "refractive index and optical absorption", "method": {"name": "r²SCAN by independent particles, moved to HSE06's gap, without excitons, local fields, phonons or spin–orbit coupling", "program": "dft", "known_error": "In our tests on 54 crystals with direct gaps over 1.2 eV, it missed the refractive index measured below the gap by 3% on average, while Abbe numbers were about a quarter too high, and absorption near the edge was often only half the measured."}, "notes": ["The onsets share the error of HSE06's gap. In our tests on 19 crystals other than halides to which it gave over 6 eV, HSE06 missed the measured gap, mostly an edge of absorption, by 0.65 eV on average, and was usually too narrow.", "The remaining notes are on the crystal's structure and ground state.", "The gap in r²SCAN is typically 20 to 30% too narrow, by our tests."], "values": {"refractive_index_at_long_wavelengths": 1.51, "electronic_permittivity": 2.28, "refractive_index_at_589_nm": 1.52, "refractive_index_at_589_nm_by_polarisation": {"at 51° from a": 1.5, "at 30° from c": 1.51, "at 45° from a": 1.54}, "birefringence_at_long_wavelengths": 0.042, "birefringence_at_589_nm": 0.043, "abbe_number": 88, "onset_of_direct_absorption_at_1_per_μm_eV": 7.42, "onset_above_band_gap_eV": 0.47, "onset_of_direct_absorption_at_10_per_μm_eV": 9.01, "direct_absorption_at_589_nm_per_μm": 0, "efficiency_of_an_ideal_solar_cell_0.5_μm_thick_by_direct_absorption_percent": 0.0}, "structure": {"cell": {"a": 7.247, "b": 8.027, "c": 9.154, "alpha": 68.27, "beta": 86.82, "gamma": 74.92}, "sites": [["Rb", "2i", 0.0923, 0.1168, 0.2087], ["Rb", "2i", 0.2027, 0.5889, 0.1954], ["H", "2i", 0.0969, 0.7488, 0.4952], ["H", "2i", 0.3506, 0.6562, 0.8231], ["H", "2i", 0.3697, 0.9235, 0.0568], ["H", "2i", 0.3664, 0.6386, 0.5217], ["H", "2i", 0.4525, 0.2118, 0.3653], ["H", "2i", 0.5031, 0.1015, 0.2489], ["B", "2i", 0.1596, 0.238, 0.5732], ["B", "2i", 0.2729, 0.1171, 0.8502], ["B", "2i", 0.3011, 0.4274, 0.8213], ["B", "2i", 0.4675, 0.2654, 0.6467], ["O", "2i", 0.0218, 0.2755, 0.4579], ["O", "2i", 0.127, 0.1502, 0.7271], ["O", "2i", 0.2223, 0.2835, 0.8979], ["O", "2i", 0.2649, 0.9511, 0.9817], ["O", "2i", 0.2666, 0.5736, 0.8731], ["O", "2i", 0.3224, 0.2925, 0.524], ["O", "2i", 0.3462, 0.746, 0.4221], ["O", "2i", 0.4138, 0.4313, 0.695], ["O", "2i", 0.4644, 0.1014, 0.7839], ["O", "2i", 0.4726, 0.2258, 0.2558]], "relaxed_in": "r²SCAN", "starting_structure": "a guess, made by putting other elements into another crystal's structure, and relaxing or resizing it with learned potentials"}, "ground_state": {"method": "r²SCAN", "program": "dft", "energy_above_hull_meV_per_atom": 0, "magnetic_order": "none"}, "notes_on_the_results": {"notes": ["Every transition is moved up by 1.16 eV, which makes the least direct gap 7.00 eV, as in HSE06. The band gap in HSE06 is 6.95 eV, and without phonons nothing is absorbed between the two.", "The transition across r²SCAN's least direct gap, at Γ, is weak: its Kane energy 2|p|²/m is 0.15 eV, as a mean over polarisations. The first transition at that point whose mean Kane energy is 1 eV or more lies 2.99 eV higher.", "Direct absorption that is under 1 per μm, but can still matter in a thick piece, begins at the least direct gap of 7.00 eV.", "Some polarisation reaches 1 per μm at 7.13 eV, and at 7.76 eV all of them do, a spread of 0.63 eV. The first polarisation lies at 32° from b and the last at 42° from a, 84° apart.", "Up to 14 eV, the mean ε₂, smoothed by 0.1 eV, has peaks of 1.8 at 10.4 eV and 1.7 at 11.7 eV."]}, "run_times": {"this_property": ["HSE06 single point with band energies (44 atoms, 12 k-points, bands at 7 k-points): 75 s on 16 vCPUs (Intel Xeon).", "r²SCAN single point with independent-particle optics (44 atoms, 45 k-points, 215 bands, k·p interpolation between the k-points): 43 s on 16 vCPUs (Intel Xeon).", "r²SCAN single point with independent-particle optics (44 atoms, 45 k-points, 1 k-point for the optics, 80 empty bands): 31 s on 16 vCPUs (Intel Xeon).", "Together these used 40 vCPU-minutes."]}}